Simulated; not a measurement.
{"series": "dissociative adsorption, as the face changes (reaction: H₂Se(g) → SeH* + H*; crystal: GaAs; cover of the other sites: none)", "what_changes": "the face", "about": "These values are gathered from the members' own records, and the series may have further members that aren't given here. A pair of members is compared in the methods that have both. The methods disagree on it if two put it in opposite orders, each by more than any stated margin, and it's otherwise too close to tell if one is within that margin. Signs are counted likewise. A percentage is null where the mean size is within the margin. Agreement between methods doesn't show that they're right.", "quantities": [{"quantity": "the barrier from the lowest earlier minimum on the surface to the saddle, in eV", "methods_and_checks": ["Plane-wave PAW DFT on slabs in the DFT code, with no zero-point terms. A learned potential proposed the structures, r²SCAN+rVV10 converged them, and any other method is a single point on those. This sort of step missed our check against measurements. Against 3 measured activation energies of hydrides' and HCl's sticking on Si(001) and Ge(001), with zero-point terms added and the lowest of our mechanisms for each, r²SCAN+rVV10 was off by 0.33 eV on average (98% of their mean size), and too low in each. On the same structures the error was 0.26 eV (77%) in HSE06-D3(BJ), 0.21 eV (62%) in rev-vdW-DF2, 0.19 eV (57%) in RPBE. An apparent activation energy of sticking is only a rough measure of the saddle's energy from the gas. RPBE has no dispersion term, so can put a state that dispersion binds, as it does a large adsorbed molecule, far too high. The methods' agreement is therefore also counted without it."], "members": [{"member": "(001)-c(4×4)β, at the two atoms of one dimer (bare As and bare As)", "note": "Its own record lists a doubt. ", "r²SCAN+rVV10": 1.06, "HSE06-D3(BJ)": 1.12, "rev-vdW-DF2": 0.95, "RPBE": 1.1}, {"member": "(110), at two bonded surface atoms (bare Ga and bare As)", "r²SCAN+rVV10": 0.77, "HSE06-D3(BJ)": 0.84, "rev-vdW-DF2": 0.77, "RPBE": 0.73, "ωB97M-V": 0.95}], "agreement": {"margin": 0.03, "all methods but RPBE": {"on_each_member's_sign": {"agree": 2, "disagree": 0}, "on_each_pair's_order": {"agree": 1, "disagree": 0}}, "all methods": {"on_each_member's_sign": {"agree": 2, "disagree": 0}, "on_each_pair's_order": {"agree": 1, "disagree": 0}}, "HSE06-D3(BJ) against r²SCAN+rVV10": {"on_each_member's_sign": {"agree": 2, "disagree": 0}, "on_each_pair's_order": {"agree": 1, "disagree": 0}, "mean_difference": 0.065, "mean_absolute_difference_as_percent_of_the_mean_size": 7.1, "mean_absolute_difference_in_changes_between_members_as_percent_of_their_mean_size": 3.4}, "rev-vdW-DF2 against r²SCAN+rVV10": {"on_each_member's_sign": {"agree": 2, "disagree": 0}, "on_each_pair's_order": {"agree": 1, "disagree": 0}, "mean_difference": -0.055, "mean_absolute_difference_as_percent_of_the_mean_size": 6.0, "mean_absolute_difference_in_changes_between_members_as_percent_of_their_mean_size": 37.9}, "RPBE against r²SCAN+rVV10": {"on_each_member's_sign": {"agree": 2, "disagree": 0}, "on_each_pair's_order": {"agree": 1, "disagree": 0}, "mean_difference": 0.0, "mean_absolute_difference_as_percent_of_the_mean_size": 4.4, "mean_absolute_difference_in_changes_between_members_as_percent_of_their_mean_size": 27.6}}}, {"quantity": "the largest rise on the whole way from the reactants to the products, any desorption included, in eV", "methods_and_checks": ["Plane-wave PAW DFT on slabs in the DFT code, with no zero-point terms. A learned potential proposed the structures, r²SCAN+rVV10 converged them, and any other method is a single point on those. This sort of step missed our check against measurements. Against 3 measured activation energies of hydrides' and HCl's sticking on Si(001) and Ge(001), with zero-point terms added and the lowest of our mechanisms for each, r²SCAN+rVV10 was off by 0.33 eV on average (98% of their mean size), and too low in each. On the same structures the error was 0.26 eV (77%) in HSE06-D3(BJ), 0.21 eV (62%) in rev-vdW-DF2, 0.19 eV (57%) in RPBE. An apparent activation energy of sticking is only a rough measure of the saddle's energy from the gas. RPBE has no dispersion term, so can put a state that dispersion binds, as it does a large adsorbed molecule, far too high. The methods' agreement is therefore also counted without it."], "members": [{"member": "(001)-c(4×4)β, at the two atoms of one dimer (bare As and bare As)", "note": "Its own record lists a doubt. ", "r²SCAN+rVV10": 1.06, "HSE06-D3(BJ)": 1.12, "rev-vdW-DF2": 0.95, "RPBE": 1.19}, {"member": "(110), at two bonded surface atoms (bare Ga and bare As)", "r²SCAN+rVV10": 0.77, "HSE06-D3(BJ)": 0.84, "rev-vdW-DF2": 0.77, "RPBE": 0.73, "ωB97M-V": 0.95}], "agreement": {"margin": 0.03, "all methods but RPBE": {"on_each_member's_sign": {"agree": 2, "disagree": 0}, "on_each_pair's_order": {"agree": 1, "disagree": 0}}, "all methods": {"on_each_member's_sign": {"agree": 2, "disagree": 0}, "on_each_pair's_order": {"agree": 1, "disagree": 0}}, "HSE06-D3(BJ) against r²SCAN+rVV10": {"on_each_member's_sign": {"agree": 2, "disagree": 0}, "on_each_pair's_order": {"agree": 1, "disagree": 0}, "mean_difference": 0.065, "mean_absolute_difference_as_percent_of_the_mean_size": 7.1, "mean_absolute_difference_in_changes_between_members_as_percent_of_their_mean_size": 3.4}, "rev-vdW-DF2 against r²SCAN+rVV10": {"on_each_member's_sign": {"agree": 2, "disagree": 0}, "on_each_pair's_order": {"agree": 1, "disagree": 0}, "mean_difference": -0.055, "mean_absolute_difference_as_percent_of_the_mean_size": 6.0, "mean_absolute_difference_in_changes_between_members_as_percent_of_their_mean_size": 37.9}, "RPBE against r²SCAN+rVV10": {"on_each_member's_sign": {"agree": 2, "disagree": 0}, "on_each_pair's_order": {"agree": 1, "disagree": 0}, "mean_difference": 0.045, "mean_absolute_difference_as_percent_of_the_mean_size": 9.3, "mean_absolute_difference_in_changes_between_members_as_percent_of_their_mean_size": 58.6}}}, {"quantity": "the saddle's energy from the gas, in eV", "methods_and_checks": ["Plane-wave PAW DFT on slabs in the DFT code, with no zero-point terms. A learned potential proposed the structures, r²SCAN+rVV10 converged them, and any other method is a single point on those. This sort of step missed our check against measurements. Against 3 measured activation energies of hydrides' and HCl's sticking on Si(001) and Ge(001), with zero-point terms added and the lowest of our mechanisms for each, r²SCAN+rVV10 was off by 0.33 eV on average (98% of their mean size), and too low in each. On the same structures the error was 0.26 eV (77%) in HSE06-D3(BJ), 0.21 eV (62%) in rev-vdW-DF2, 0.19 eV (57%) in RPBE. An apparent activation energy of sticking is only a rough measure of the saddle's energy from the gas. RPBE has no dispersion term, so can put a state that dispersion binds, as it does a large adsorbed molecule, far too high. The methods' agreement is therefore also counted without it."], "members": [{"member": "(001)-c(4×4)β, at the two atoms of one dimer (bare As and bare As)", "note": "Its own record lists a doubt. ", "r²SCAN+rVV10": 0.82, "HSE06-D3(BJ)": 0.79, "rev-vdW-DF2": 0.74, "RPBE": 1.19}, {"member": "(110), at two bonded surface atoms (bare Ga and bare As)", "r²SCAN+rVV10": -0.11, "HSE06-D3(BJ)": -0.19, "rev-vdW-DF2": 0.0, "RPBE": 0.49, "ωB97M-V": 0.22}], "agreement": {"margin": 0.03, "all methods but RPBE": {"on_each_member's_sign": {"agree": 1, "disagree": 1}, "on_each_pair's_order": {"agree": 1, "disagree": 0}}, "all methods": {"on_each_member's_sign": {"agree": 1, "disagree": 1}, "on_each_pair's_order": {"agree": 1, "disagree": 0}}, "HSE06-D3(BJ) against r²SCAN+rVV10": {"on_each_member's_sign": {"agree": 2, "disagree": 0}, "on_each_pair's_order": {"agree": 1, "disagree": 0}, "mean_difference": -0.055, "mean_absolute_difference_as_percent_of_the_mean_size": 11.8, "mean_absolute_difference_in_changes_between_members_as_percent_of_their_mean_size": 5.4}, "rev-vdW-DF2 against r²SCAN+rVV10": {"on_each_member's_sign": {"agree": 1, "disagree": 0, "too_close_to_tell": 1}, "on_each_pair's_order": {"agree": 1, "disagree": 0}, "mean_difference": 0.015, "mean_absolute_difference_as_percent_of_the_mean_size": 20.4, "mean_absolute_difference_in_changes_between_members_as_percent_of_their_mean_size": 20.4}, "RPBE against r²SCAN+rVV10": {"on_each_member's_sign": {"agree": 1, "disagree": 1}, "on_each_pair's_order": {"agree": 1, "disagree": 0}, "mean_difference": 0.485, "mean_absolute_difference_as_percent_of_the_mean_size": 104.3, "mean_absolute_difference_in_changes_between_members_as_percent_of_their_mean_size": 24.7}}}, {"quantity": "the adsorption energy, in eV", "methods_and_checks": ["Plane-wave PAW DFT on slabs in the DFT code, with no zero-point terms. A learned potential proposed the structures, r²SCAN+rVV10 converged them, and any other method is a single point on those. This sort of step missed our check against measurements. Against 3 measured activation energies of hydrides' and HCl's sticking on Si(001) and Ge(001), with zero-point terms added and the lowest of our mechanisms for each, r²SCAN+rVV10 was off by 0.33 eV on average (98% of their mean size), and too low in each. On the same structures the error was 0.26 eV (77%) in HSE06-D3(BJ), 0.21 eV (62%) in rev-vdW-DF2, 0.19 eV (57%) in RPBE. An apparent activation energy of sticking is only a rough measure of the saddle's energy from the gas. RPBE has no dispersion term, so can put a state that dispersion binds, as it does a large adsorbed molecule, far too high. The methods' agreement is therefore also counted without it."], "members": [{"member": "(001)-c(4×4)β, at the two atoms of one dimer (bare As and bare As)", "note": "Its own record lists a doubt. ", "r²SCAN+rVV10": -0.24, "HSE06-D3(BJ)": -0.33, "rev-vdW-DF2": -0.21, "RPBE": 0.09}, {"member": "(110), at two bonded surface atoms (bare Ga and bare As)", "r²SCAN+rVV10": -0.89, "HSE06-D3(BJ)": -1.03, "rev-vdW-DF2": -0.77, "RPBE": -0.24, "ωB97M-V": -0.73}], "agreement": {"margin": 0.03, "all methods but RPBE": {"on_each_member's_sign": {"agree": 2, "disagree": 0}, "on_each_pair's_order": {"agree": 1, "disagree": 0}}, "all methods": {"on_each_member's_sign": {"agree": 1, "disagree": 1}, "on_each_pair's_order": {"agree": 1, "disagree": 0}}, "HSE06-D3(BJ) against r²SCAN+rVV10": {"on_each_member's_sign": {"agree": 2, "disagree": 0}, "on_each_pair's_order": {"agree": 1, "disagree": 0}, "mean_difference": -0.115, "mean_absolute_difference_as_percent_of_the_mean_size": 20.4, "mean_absolute_difference_in_changes_between_members_as_percent_of_their_mean_size": 7.7}, "rev-vdW-DF2 against r²SCAN+rVV10": {"on_each_member's_sign": {"agree": 2, "disagree": 0}, "on_each_pair's_order": {"agree": 1, "disagree": 0}, "mean_difference": 0.075, "mean_absolute_difference_as_percent_of_the_mean_size": 13.3, "mean_absolute_difference_in_changes_between_members_as_percent_of_their_mean_size": 13.8}, "RPBE against r²SCAN+rVV10": {"on_each_member's_sign": {"agree": 1, "disagree": 1}, "on_each_pair's_order": {"agree": 1, "disagree": 0}, "mean_difference": 0.49, "mean_absolute_difference_as_percent_of_the_mean_size": 86.7, "mean_absolute_difference_in_changes_between_members_as_percent_of_their_mean_size": 49.2}}}, {"quantity": "the reaction energy, in eV", "methods_and_checks": ["Plane-wave PAW DFT on slabs in the DFT code, with no zero-point terms. A learned potential proposed the structures, r²SCAN+rVV10 converged them, and any other method is a single point on those. This sort of step missed our check against measurements. Against 3 measured activation energies of hydrides' and HCl's sticking on Si(001) and Ge(001), with zero-point terms added and the lowest of our mechanisms for each, r²SCAN+rVV10 was off by 0.33 eV on average (98% of their mean size), and too low in each. On the same structures the error was 0.26 eV (77%) in HSE06-D3(BJ), 0.21 eV (62%) in rev-vdW-DF2, 0.19 eV (57%) in RPBE. An apparent activation energy of sticking is only a rough measure of the saddle's energy from the gas. RPBE has no dispersion term, so can put a state that dispersion binds, as it does a large adsorbed molecule, far too high. The methods' agreement is therefore also counted without it."], "members": [{"member": "(001)-c(4×4)β, at the two atoms of one dimer (bare As and bare As)", "note": "Its own record lists a doubt. ", "r²SCAN+rVV10": -0.49, "HSE06-D3(BJ)": -0.64, "rev-vdW-DF2": -0.38, "RPBE": 0.1}, {"member": "(110), at two bonded surface atoms (bare Ga and bare As)", "r²SCAN+rVV10": -1.13, "HSE06-D3(BJ)": -1.28, "rev-vdW-DF2": -0.94, "RPBE": -0.47, "ωB97M-V": -1.11}], "agreement": {"margin": 0.03, "all methods but RPBE": {"on_each_member's_sign": {"agree": 2, "disagree": 0}, "on_each_pair's_order": {"agree": 1, "disagree": 0}}, "all methods": {"on_each_member's_sign": {"agree": 1, "disagree": 1}, "on_each_pair's_order": {"agree": 1, "disagree": 0}}, "HSE06-D3(BJ) against r²SCAN+rVV10": {"on_each_member's_sign": {"agree": 2, "disagree": 0}, "on_each_pair's_order": {"agree": 1, "disagree": 0}, "mean_difference": -0.15, "mean_absolute_difference_as_percent_of_the_mean_size": 18.5, "mean_absolute_difference_in_changes_between_members_as_percent_of_their_mean_size": 0.0}, "rev-vdW-DF2 against r²SCAN+rVV10": {"on_each_member's_sign": {"agree": 2, "disagree": 0}, "on_each_pair's_order": {"agree": 1, "disagree": 0}, "mean_difference": 0.15, "mean_absolute_difference_as_percent_of_the_mean_size": 18.5, "mean_absolute_difference_in_changes_between_members_as_percent_of_their_mean_size": 12.5}, "RPBE against r²SCAN+rVV10": {"on_each_member's_sign": {"agree": 1, "disagree": 1}, "on_each_pair's_order": {"agree": 1, "disagree": 0}, "mean_difference": 0.625, "mean_absolute_difference_as_percent_of_the_mean_size": 77.2, "mean_absolute_difference_in_changes_between_members_as_percent_of_their_mean_size": 10.9}}}]}